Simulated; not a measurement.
{"formula": "Ag2CdGeS4", "space_group": "Pna2_1", "property": "surface energy and band edges", "of": {"face": "(1 0 0)", "termination": "AgCdS2, with GeS at 0.98 Å beneath it as cut"}, "method": {"name": "r²SCAN on a slab, with HSE06 for the band edges that are marked so", "program": "dft", "known_error": "In our tests on ten faces, ionisation energies were on average 0.4 eV off in HSE06 and 0.8 in r²SCAN, and up to 1.1 and 1.7 too low (MgO), and seven faces' affinities 0.3 and 0.4 eV off on average, and up to 0.9 and 1.2; the surface energy is untested."}, "notes": ["Those differ slightly, which adds to the error of any difference between the runs, and can by itself fail a check.", "The band edges are the crystal's own, and leave out the face's states in the gap.", "The cut breaks 3.7 Ag–S (2.57 Å) and 3.7 Cd–S (2.56 Å) bonds per nm², for the two new faces together.", "The slab is bare and stoichiometric. A learned potential (PET-OMat) chose its cut and starting positions, from which r²SCAN relaxed it, with its middle held. A reconstruction may have been missed.", "The remaining notes are on the crystal's structure and ground state.", "r²SCAN puts Cu's and Ag's filled d levels too high, so such a compound's gap is typically 0.6 to 1.1 eV too narrow, and can close."], "structure": {"cell": {"a": 13.821, "b": 8.041, "c": 6.639}, "sites": [["Ag", "4a", 0.0758, 0.2413, 0], ["Ag", "4a", 0.1604, 0.9995, 0.482], ["Cd", "4a", 0.1583, 0.4877, 0.4908], ["Ge", "4a", 0.0902, 0.7424, 0.9971], ["S", "4a", 0.0606, 0.2417, 0.615], ["S", "4a", 0.092, 0.7455, 0.6621], ["S", "4a", 0.164, 0.5132, 0.1074], ["S", "4a", 0.1648, 0.973, 0.1041]], "relaxed_in": "r²SCAN", "starting_structure": "a calculated one from the Materials Project", "slab": {"atoms": 64, "thickness_A": 27.6, "surface_cell": {"a": 6.64, "b": 8.04, "gamma": 90.0}}}, "values": {"surface_energy_J_per_m2": 0.28, "ionisation_energy_eV": 6.08, "electron_affinity_eV": 4.76, "ionisation_energy_hse06_eV": 6.54, "electron_affinity_hse06_eV": 4.53, "gap_at_face_eV": 1.2, "filled_surface_states_above_valence_top_eV": 0.12, "tensile_surface_stress_averaged_over_directions_N_per_m": 0.3, "outer_atoms_move_out_from_slab_middle_A": {"Cd": -0.66, "Ag": -0.64, "S": {"least": 0.04, "greatest": 0.26}}}, "ground_state": {"method": "r²SCAN", "program": "dft", "energy_above_hull_meV_per_atom": 0, "magnetic_order": "none"}, "run_times": {"this_property": ["The learned potential PET-OMat, first guess at the structure, which DFT may not use (32 atoms): 8 s on 4 vCPUs (Intel Xeon).", "The learned potential PET-OMat, screening and relaxations of candidate slabs, 3 runs (at most 128 atoms): from 2.0 min (1 face) to 11 min (14 faces) on 16 vCPUs (AMD EPYC), summing to 15 min.", "r²SCAN relaxation in a fixed cell, 8 runs (cell with vacuum): from 32 s (32 atoms, 6 k-points, 6 steps) to 3.5 min (96 atoms, 6 k-points, 6 steps) on 16 vCPUs (AMD EPYC), summing to 14 min.", "r²SCAN single point, 9 runs (cell with vacuum): from 28 s (32 atoms, 12 k-points) to 1.8 min (96 atoms, 8 k-points) on 16 vCPUs (AMD EPYC), summing to 9.0 min.", "r²SCAN single point, 6 runs: from 27 s (32 atoms, 4 k-points, cell with vacuum) to 76 s (32 atoms, 32 k-points) on 4 vCPUs (AMD EPYC), summing to 5.5 min.", "r²SCAN single point with band energies, 4 runs (cell with vacuum): from 2.5 min (64 atoms, 12 k-points, bands at 20 k-points) to 4.1 min (96 atoms, 8 k-points, bands at 14 k-points) on 16 vCPUs (AMD EPYC), summing to 14 min.", "r²SCAN single point with band energies, 2 runs (32 atoms, bands at 1 k-point): 47 s (18 k-points) and 50 s (24 k-points) on 4 vCPUs (AMD EPYC).", "HSE06 single point (32 atoms, 16 k-points): 48 s on 32 vCPUs (AMD EPYC).", "HSE06 single point, 2 runs (cell with vacuum): 9.8 min (32 atoms, 4 k-points) and 24 min (64 atoms, 2 k-points) on 16 vCPUs (AMD EPYC).", "HSE06 single point, 2 runs (64 atoms, 2 k-points, cell with vacuum): 28 to 48 min each on 32 vCPUs (AMD EPYC).", "Together these used 64 vCPU-hours.", "These runs were for 4 cuts of its faces together."]}}